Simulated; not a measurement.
{"formula": "Co2Pd2AsP", "space_group": "P4mm", "property": "phonon-limited electrical resistivity", "method": {"name": "Harmonic phonons and their coupling to the electrons by linear response in r²SCAN, without spin–orbit coupling, and then the Boltzmann equation, whose result our own script scales to the converged plasma energy", "program": "dft", "known_error": "In our tests it gave 0.35 to 1.6 times the measured resistivities of 37 compounds, and typically 0.85 times."}, "notes": ["As and P are ordered here on sites with like surroundings, over which a real sample may mix them at random. The resistivity is the ordered model's. Scattering by disorder is left out, and can far outweigh the phonons', so the disordered alloy's may be many times higher.", "The mesh of phonons stands for a supercell 12 Å wide. The electrons' smearing of 0.4 eV, with which the phonons were calculated, can hide a weak charge-density wave. For the sums over the Fermi surface, the phonons and their coupling were interpolated onto a much denser mesh.", "The resistivity that is given without an axis is the inverse of the conductivity's mean over directions, the mean free path is a mean too, and the plasma energy a root mean square.", "The mean free path isn't scaled to the converged plasma energy, and its convergence with the mesh for the Fermi surface wasn't checked. With an eighth of the points on the mesh for the Fermi surface, the resistivity comes out within 1%, and the wire's differs by under 1%. The full mesh's density of states is within 3% of the converged one. The phonons' own mesh wasn't refined. At q = (0, 0, 0.5), q = (0.5, 0, 0), q = (0.5, 0, 0.5) and q = (0.5, 0.5, 0) in the reciprocal axes of the cell that is given, where a distortion would double the primitive cell, the phonons are merely interpolated, so an instability there could be missed.", "In our tests on 20 superconductors, λ in r²SCAN was typically 1.5 times the value inferred from experiment."], "values": {"resistivity_300K_microohm_cm": 27, "resistivity_by_axis_300K_microohm_cm": {"a": 27, "c": 28}, "resistivity_rise_300K_percent_per_K": 0.36, "resistivity_77K_microohm_cm": 4.8, "resistivity_of_8nm_wire_along_best_of_three_axes_300K_microohm_cm": 73, "current_weighted_mean_free_path_300K_nm": 14, "drude_lifetime_300K_fs": 27, "electronic_thermal_conductivity_by_wiedemann_franz_300K_W_per_m_K": 27, "plasma_energy_eV": 2.5, "plasma_energy_by_axis_eV": {"a": 2.6, "c": 2.5}, "root_mean_square_fermi_speed_1e6_m_per_s": 0.4, "states_of_both_spins_at_fermi_level_per_eV_per_atom": 0.21, "electron_phonon_coupling_lambda": 0.16, "transport_electron_phonon_coupling": 0.17, "phonon_energy_below_which_half_of_the_transport_coupling_lies_meV": 14, "phonon_energy_below_which_half_of_the_resistivity_at_77K_lies_meV": 13}, "structure": {"cell": {"a": 3.626, "c": 5.969}, "sites": [["Co", "2c", 0.5, 0, 0], ["Pd", "1a", 0, 0, 0.3504], ["Pd", "1b", 0.5, 0.5, 0.5936], ["As", "1a", 0, 0, 0.7593], ["P", "1b", 0.5, 0.5, 0.2055]], "relaxed_in": "r²SCAN", "starting_structure": "a calculated one from the Open Quantum Materials Database"}, "ground_state": {"method": "r²SCAN", "program": "dft", "energy_above_hull_meV_per_atom": 0, "magnetic_order": "none"}, "notes_on_the_results": {"notes": ["In μΩ cm, the resistivity is 1207 times the transport coupling, λ_tr, over the square of the plasma energy in eV, times 0.96 for how fully 300 K excites the phonons, and times 0.93 for the rest: the current favours the states that scatter least, and the bands change within kT of the Fermi level. The rise with temperature and the value at 77 K are by Ziman's formula, which at 77 K lay 10 to 80% above the full Boltzmann equation in our tests.", "The wire is a square one along a, the best of three directions at right angles, whose walls scatter every electron diffusely. Wires in other directions may differ: in our two tests on cubic metals, they gave up to 7% more in NiAl, and about twice as much in ReO₃."]}, "run_times": {"this_property": ["r²SCAN single point, 2 runs (6 atoms): 8 s (128 k-points) and 24 s (1,210 k-points) on 4 vCPUs (Intel Xeon).", "r²SCAN relaxation (6 atoms, 500 k-points, 4 steps): 16 s on 4 vCPUs (Intel Xeon).", "r²SCAN DFPT electron–phonon coupling with its ground state, Boltzmann resistivity and Eliashberg equations (6 atoms, 486 k-points, 18-point q-mesh, 9,216-point fine k- and q-mesh): 46 min on 60 vCPUs (Intel Xeon).", "Together these used 46 vCPU-hours."]}}